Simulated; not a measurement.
{"formula": "Eu2(C4O4)2(C2O4)·4H2O", "space_group": "P2_1/c", "property": "a calculation that gave no result", "of": {"calculation": "magnetocrystalline anisotropy", "settings": {"functional": "r2SCAN", "self-consistent": true}}, "method": {"name": "magnetocrystalline anisotropy, for the crystal as relaxed in r²SCAN+rVV10", "program": "dft"}, "notes": ["The remaining notes are on the crystal's structure and ground state.", "r²SCAN puts Eu's filled 4f levels too high, which narrows the gap of a compound of divalent Eu or closes it, and its volume can be 5% too small. It also binds trivalent Eu too weakly, by about 0.6 eV for each Eu atom beyond its usual error, in our test against measurement.", "Beside the open 4f shell of trivalent Ce, Eu or Yb, the gap in r²SCAN+rVV10 usually opens at the 4f levels, and was 4 to 8 times too narrow in our tests on five oxides.", "r²SCAN+rVV10 can choose the wrong magnetic order, or give one to a crystal that really has none."], "caution": "The crystal's structure or ground state is in some doubt; see the notes after the results.", "structure": {"cell": {"a": 9.633, "b": 9.622, "c": 9.932, "beta": 119.43}, "sites": [["Eu", "4e", 0.2327, 0.0579, 0.3681], ["H", "4e", -0.0171, 0.1292, 0.0436], ["H", "4e", 0.043, 0.7344, 0.3545], ["H", "4e", 0.1617, 0.1225, 0.8593], ["H", "4e", 0.2409, 0.1723, 0.0351], ["C", "4e", 0.0694, 0.0162, 0.5827], ["C", "4e", 0.2922, 0.6464, 0.6502], ["C", "4e", 0.3279, 0.7474, 0.0656], ["C", "4e", 0.4509, 0.6588, 0.7815], ["C", "4e", 0.4919, 0.7351, 0.2003], ["O", "4e", 0.0351, 0.0106, 0.6901], ["O", "4e", 0.0409, 0.1823, 0.1399], ["O", "4e", 0.1755, 0.5732, 0.63], ["O", "4e", 0.2022, 0.0443, 0.5971], ["O", "4e", 0.2054, 0.2018, 0.9296], ["O", "4e", 0.2486, 0.6907, 0.9371], ["O", "4e", 0.3874, 0.1642, 0.263], ["O", "4e", 0.4875, 0.1011, 0.5902]], "relaxed_in": "r²SCAN+rVV10", "starting_structure": "a measured one from the Crystallography Open Database"}, "ground_state": {"method": "r²SCAN+rVV10", "program": "dft", "energy_above_hull_meV_per_atom": 170, "magnetic_order": "ferromagnetic", "kind_of_order_is_decided_in_this_method": false}, "notes_on_the_results": {"notes": ["The anisotropy is not settled, since the spins' response to spin–orbit coupling comes out unstable. An unstable response may be the method's fault, or the calculated collinear order may be no minimum.", "The remaining notes are on the crystal's structure and ground state.", "Its Eu has a moment of about 6 μB, which marks it as trivalent, or nearly so. The real trivalent ion has no moment in its ground state, since its orbital moment, which is left out here, cancels its spin. r²SCAN+rVV10 also puts its one empty majority-spin 4f level at or just above the Fermi level, which closes any real gap or makes it far too narrow.", "The magnetic order is undecided, since the lowest states are too close to rank with confidence."]}, "run_times": {"this_calculation": ["r²SCAN single point with force-theorem magnetic anisotropy, stopped by an error, 2 runs (72 atoms, 3×3×3 k-mesh, spin-polarised): 4.7 to 6.1 min each on 16 vCPUs (AMD EPYC).", "r²SCAN single point with force-theorem magnetic anisotropy, stopped by an error (72 atoms, 3×3×3 k-mesh, spin-polarised): 4.8 min on 32 vCPUs (AMD EPYC).", "Together these used 5.5 vCPU-hours."]}}